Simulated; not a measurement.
{"conductor": "WSi2 (C11b)", "space_group": "I4/mmm (139)", "shape": "a free-standing (110) film", "atoms_in_the_bare_cut's_repeat": "W3Si6", "cover_on_the_upper_face": "F", "nominal_thickness_nm_at_r²SCAN's_lattice": 0.68, "series": ["The (110) films of WSi2 (C11b), with F on the upper face", "Covers on the 0.68 nm (110) film of WSi2 (C11b)"], "about": "The ballistic conductance counts the channels that are open along the current, with the atoms at rest. It's the most that this perfect periodic structure could pass, with ideal contacts, and isn't a resistivity: a real line conducts far less once it's longer than a mean free path, and roughness can scatter its surface's states most.", "method": "Plane-wave PAW DFT in VASP, in r²SCAN, PBEsol and RPBE, at 450 eV, with the datasets F, Si and W_sv, about 13 Å of vacuum and no dipole correction. The structure is r²SCAN's, and in PBEsol and RPBE it's scaled evenly to that method's own bulk volume, without being relaxed again. The self-consistent run, which gives the work function, has a Gaussian smearing of 0.06 eV, and k-points that span 60 Å or more. In its fixed potential we took the bands and their slopes at 208 k-points in r²SCAN. Our own script then continued each level linearly across its cell of that mesh, found the chemical potential at 300 K, and averaged the number of open channels over the electrons' energies. The bulk's values are calculated likewise, along the same direction. The nominal thickness is that of a layer that holds the conductor's atoms at the bulk's mean volume for an atom. The adsorption energy is over the bare film and half of a molecule of F2, at 0 K and with no zero-point energy, so a negative one binds. 1 fΩ m² is 10⁻¹⁵ Ω m², and one quantum is 77.5 µS.", "structure_found_by": "It's a flat cut through the crystal. It keeps r²SCAN's bulk lattice along its plane, in the shortest repeat. PBEsol relaxed all its atoms, both as cut and from a shaken start with no symmetry. The shaken one ended no lower, to within 5 meV, so r²SCAN then relaxed the other. Longer repeats and other packings weren't searched, so it needn't be the lowest form, and a real film might reconstruct or break up. One F atom in each repeat was then set on the upper face at 6 places in turn, and the whole film was shaken and relaxed in PBEsol. Those ended up to 0.16 eV apart, and r²SCAN relaxed the lowest, in any symmetry that it nearly had and that cost it no energy. It did the same for the next that was over 0.02 eV higher, and this is the lower of the two. Other coverages, other orders and starts beneath the face weren't tried. The cover has one atom in each repeat of the bare film, or 5.6 per nm². It's perfectly ordered, so it changes the bands but scatters nothing. Its atoms lie 4.5 Å apart, in rows that are 3.9 Å apart and run at 0° to [1-1-1] and 60° to [1-10]. r²SCAN's relaxation has 0.1 eV of smearing, and k-points that span 40 Å or more. With those it also tried a start with parallel moments and one with mixed signs. The cell is 0.025 eV lower with moments, so it was relaxed again with them, and the other methods start from those. Each method's final run also started from larger moments, whose state is taken, with no further relaxation, if it's over 3 meV lower. Another magnetic order may be lower still.", "tests": "Our sums gave free electrons' exact conductance within 1% in one, two and three dimensions, but they can miscount at a node or a small gap, usually upwards, unless the mesh there is very fine. Several metals' bulk conductances are within about 1% of those that a second code, our DFT code, gave by another method, and CoSi's and CuAl2's within 3%. A finer mesh moved most tested bulks' by at most about 1%. In seven films, of Cu, Ru, Mo, NiAl, MoP, CoSi and NbAs, a cutoff of 600 eV, 5 Å more vacuum, denser k-points or a finer mesh for the bands moved r²SCAN's conductance by at most 1.1%, its excess energy by 0.4% and its work function by 0.03 eV (0.7%). ", "lab_check": "The conductance hasn't been checked against measurements. The work functions missed our check, on 24 clean faces of ten elements, in films of 1.5 nm or more, against Derry, Kern and Worth's recommended values (as arXiv:1902.07811 quotes them). On average r²SCAN's were 0.28 eV (5.9%) off, PBEsol's 0.20 eV (4.2%) and RPBE's 0.41 eV (8.7%), mostly too low, where our mark was 5%. Their changes between faces were 38 to 43% off, against a mark of 35%, though about 89% had the right sign.", "doubts": ["Some of these results are doubtful; see the notes after them."], "results": {"r²SCAN": {"ballistic_conductance_along": {"[1-1-1]": {"in_quanta_of_2e2_over_h_per_nm_of_width": 4.1, "per_area_of_the_cross_section_per_fOhm_m2": 0.466, "the_bulk's_per_fOhm_m2": 0.152, "over_the_bulk's": 3.06, "over_the_bare_film's": 0.579, "quanta_with_the_chemical_potential_shifted_by_eV": {"-0.2": 4.62, "-0.1": 4.05, "+0.1": 4.13, "+0.2": 3.98}, "percent_in_the_up_spin": 51, "conductivity_over_the_bulk's_if_all_states_had_one_lifetime": 1.55}, "[1-10]": {"in_quanta_of_2e2_over_h_per_nm_of_width": 4.65, "per_area_of_the_cross_section_per_fOhm_m2": 0.529, "the_bulk's_per_fOhm_m2": 0.131, "over_the_bulk's": 4.03, "over_the_bare_film's": 0.665, "quanta_with_the_chemical_potential_shifted_by_eV": {"-0.2": 4.0, "-0.1": 4.31, "+0.1": 5.03, "+0.2": 4.77}, "percent_in_the_up_spin": 52, "conductivity_over_the_bulk's_if_all_states_had_one_lifetime": 2.4}}, "density_of_states_at_the_chemical_potential_per_eV_and_atom_of_the_conductor": 0.46, "the_bulk's_density_of_states": 0.0638, "mean_of_the_two_faces'_work_functions_eV": 5.23, "adsorption_energy_eV_per_atom": -3.77, "moments_in_the_atoms'_spheres_muB": {"least": 0.0, "most": 0.36, "sum": 0.58}}, "PBEsol": {"lengths_scaled_by": 0.9988, "ballistic_conductance_along": {"[1-1-1]": {"in_quanta_of_2e2_over_h_per_nm_of_width": 5.33, "per_area_of_the_cross_section_per_fOhm_m2": 0.606, "the_bulk's_per_fOhm_m2": 0.168, "over_the_bulk's": 3.61, "over_the_bare_film's": 0.721, "quanta_with_the_chemical_potential_shifted_by_eV": {"-0.2": 3.51, "-0.1": 5.2, "+0.1": 4.7, "+0.2": 4.05}, "percent_in_the_up_spin": 50, "conductivity_over_the_bulk's_if_all_states_had_one_lifetime": 1.57}, "[1-10]": {"in_quanta_of_2e2_over_h_per_nm_of_width": 5.28, "per_area_of_the_cross_section_per_fOhm_m2": 0.601, "the_bulk's_per_fOhm_m2": 0.138, "over_the_bulk's": 4.37, "over_the_bare_film's": 0.72, "quanta_with_the_chemical_potential_shifted_by_eV": {"-0.2": 3.52, "-0.1": 4.86, "+0.1": 5.07, "+0.2": 4.7}, "percent_in_the_up_spin": 50, "conductivity_over_the_bulk's_if_all_states_had_one_lifetime": 2.22}}, "density_of_states_at_the_chemical_potential_per_eV_and_atom_of_the_conductor": 0.864, "the_bulk's_density_of_states": 0.073, "mean_of_the_two_faces'_work_functions_eV": 5.25, "adsorption_energy_eV_per_atom": -3.63, "moments_in_the_atoms'_spheres_muB": {"least": 0.0, "most": 0.18, "sum": 0.31}}, "RPBE": {"lengths_scaled_by": 1.0097, "ballistic_conductance_along": {"[1-1-1]": {"in_quanta_of_2e2_over_h_per_nm_of_width": 4.68, "per_area_of_the_cross_section_per_fOhm_m2": 0.527, "the_bulk's_per_fOhm_m2": 0.159, "over_the_bulk's": 3.31, "over_the_bare_film's": 0.641, "quanta_with_the_chemical_potential_shifted_by_eV": {"-0.2": 3.48, "-0.1": 5.15, "+0.1": 4.36, "+0.2": 4.1}, "percent_in_the_up_spin": 51, "conductivity_over_the_bulk's_if_all_states_had_one_lifetime": 1.48}, "[1-10]": {"in_quanta_of_2e2_over_h_per_nm_of_width": 4.8, "per_area_of_the_cross_section_per_fOhm_m2": 0.541, "the_bulk's_per_fOhm_m2": 0.133, "over_the_bulk's": 4.07, "over_the_bare_film's": 0.657, "quanta_with_the_chemical_potential_shifted_by_eV": {"-0.2": 3.25, "-0.1": 4.71, "+0.1": 4.91, "+0.2": 4.47}, "percent_in_the_up_spin": 51, "conductivity_over_the_bulk's_if_all_states_had_one_lifetime": 2.12}}, "density_of_states_at_the_chemical_potential_per_eV_and_atom_of_the_conductor": 0.699, "the_bulk's_density_of_states": 0.0739, "mean_of_the_two_faces'_work_functions_eV": 5.12, "adsorption_energy_eV_per_atom": -3.43, "moments_in_the_atoms'_spheres_muB": {"least": 0.0, "most": 0.26, "sum": 0.43}}, "PBEsol+SOC": {"no_result": "It's magnetic in PBEsol, and we added spin–orbit coupling only where there are no moments."}}, "agreement_on_the_conductance_per_area": {"[1-1-1]": {"range_across_methods_as_percent_of_their_mean": 26, "it_is": "above the bulk's in every method"}, "[1-10]": {"range_across_methods_as_percent_of_their_mean": 13, "it_is": "above the bulk's in every method"}}, "inside_the_film": {"about": "In r²SCAN. The shares of the conductance along [1-1-1] weigh each state by its projections on the atoms' spheres, which favour d orbitals.", "layers": 3, "spacings_of_the_top_layers_in_the_bulk_and_here_A": [[2.273, 2.283], [2.273, 2.265]], "the_cover": {"atoms_per_nm2": 5.6, "height_over_the_conductor's_highest_atom_A": 1.93, "bonds_within_1.25_times_its_shortest_A": {"W": [1.93]}, "percent_of_the_conductance": 4.4}, "percent_of_the_conductance_by_layer_from_the_top": [["WSi2", 35.2], ["WSi2", 11.1], ["WSi2", 49.4]]}, "structure_in_r²SCAN": {"repeat_A": [[4.5148, 0.0, 0.0], [2.227, 3.9273, 0.0]], "currents'_directions": {"[1-1-1]": [1.0, 0.0, 0.0], "[1-10]": [0.503, -0.864, 0.0]}, "atoms_A": [["Si", 4.533, 2.705, 7.353], ["Si", 2.345, 1.431, 7.353], ["W", 0.068, 0.104, 7.511], ["Si", 1.173, 0.748, 9.651], ["Si", 5.705, 3.388, 9.651], ["W", 3.439, 2.068, 9.713], ["Si", 4.533, 2.706, 11.924], ["Si", 2.344, 1.43, 11.924], ["W", 0.068, 0.104, 12.017], ["F", 0.068, 0.104, 13.944]], "their_moments_muB": [0.01, 0.01, 0.06, 0.0, 0.0, 0.1, 0.0, 0.0, 0.35, 0.05]}, "notes_on_the_results": {"doubts": ["It has moments in r²SCAN, unlike the bulk in these runs. r²SCAN tends to overestimate a metal's moments, so they may be too large or spurious."]}, "run_times": ["r²SCAN relaxation of a bulk crystal, in VASP, 2 runs (3 atoms): 59 to 133 s each on 16 vCPUs (AMD EPYC, Intel Xeon).", "r²SCAN bands of a bulk crystal, in VASP (3 atoms): 1,541 s on 32 vCPUs (Intel Xeon).", "PBEsol relaxation of a bulk crystal, in VASP, 2 runs (3 atoms): 16 to 63 s each on 16 vCPUs (AMD EPYC, Intel Xeon).", "PBEsol bands of a bulk crystal, in VASP (3 atoms): 377 s on 32 vCPUs (Intel Xeon).", "RPBE relaxation of a bulk crystal, in VASP, 2 runs (3 atoms): 25 to 100 s each on 16 vCPUs (AMD EPYC, Intel Xeon).", "RPBE bands of a bulk crystal, in VASP (3 atoms): 729 s on 32 vCPUs (AMD EPYC).", "PBEsol bands with spin–orbit coupling of a bulk crystal, in VASP (3 atoms): 2,118 s on 32 vCPUs (Intel Xeon).", "PBEsol relaxation of a film, in VASP, 10 runs (9 to 10 atoms): 72 to 1,370 s each on 16 vCPUs (AMD EPYC, Intel Xeon).", "r²SCAN relaxation of a film, in VASP, 4 runs (9 to 10 atoms): 307 to 1,207 s each on 16 vCPUs (AMD EPYC, Intel Xeon).", "r²SCAN single point of a film, in VASP, 8 runs (9 to 10 atoms): 175 to 671 s each on 16 vCPUs (AMD EPYC, Intel Xeon).", "r²SCAN bands of a film, in VASP, 2 runs (9 to 10 atoms): 1,323 to 3,207 s each on 16 vCPUs (AMD EPYC).", "r²SCAN single point of a bulk crystal, in VASP (3 atoms): 194 s on 16 vCPUs (AMD EPYC).", "PBEsol bands of a film, in VASP, 2 runs (9 to 10 atoms): 392 to 914 s each on 16 vCPUs (AMD EPYC).", "PBEsol single point of a bulk crystal, in VASP (3 atoms): 129 s on 16 vCPUs (Intel Xeon).", "RPBE bands of a film, in VASP, 2 runs (9 to 10 atoms): 369 to 1,362 s each on 16 vCPUs (AMD EPYC, Intel Xeon).", "RPBE single point of a bulk crystal, in VASP (3 atoms): 82 s on 16 vCPUs (Intel Xeon).", "PBEsol bands with spin–orbit coupling of a film, in VASP (9 atoms): 1,602 s on 16 vCPUs (AMD EPYC).", "r²SCAN relaxation of a molecule, in VASP, 2 runs (2 atoms): 22 to 31 s each on 16 vCPUs (AMD EPYC).", "r²SCAN single point of a molecule, in VASP (2 atoms): 42 s on 16 vCPUs (AMD EPYC).", "PBEsol single point of a film, in VASP, 2 runs (9 to 10 atoms): 73 to 229 s each on 16 vCPUs (AMD EPYC).", "PBEsol relaxation of a molecule, in VASP, 2 runs (2 atoms): 6 to 47 s each on 16 vCPUs (AMD EPYC).", "PBEsol single point of a molecule, in VASP (2 atoms): 12 s on 16 vCPUs (AMD EPYC).", "RPBE single point of a film, in VASP, 2 runs (9 to 10 atoms): 96 to 240 s each on 16 vCPUs (AMD EPYC, Intel Xeon).", "RPBE relaxation of a molecule, in VASP, 2 runs (2 atoms): 8 to 17 s each on 16 vCPUs (AMD EPYC).", "RPBE single point of a molecule, in VASP (2 atoms): 12 s on 16 vCPUs (AMD EPYC)."]}